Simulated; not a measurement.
{"formula": "Li6V2OF11", "space_group": "P1", "property": "band gap", "method": {"name": "HSE06, without phonons or spin–orbit coupling", "program": "dft", "known_error": "In our tests on seven magnetic oxides of Ti or V, HSE06's gap was 0.9 to 2.2 eV wider than the measured one."}, "notes": ["Excitations within a partly filled d shell can absorb light far below this gap.", "Coordinates of k are in the reciprocal axes of the conventional cell.", "The remaining notes are on the crystal's structure and ground state.", "r²SCAN+U can choose the wrong magnetic order, or give one to a crystal that really has none."], "caution": "The crystal's structure or ground state is in some doubt; see the notes after the results.", "structure": {"cell": {"a": 4.989, "b": 5.367, "c": 8.615, "alpha": 74.13, "beta": 89.45, "gamma": 62.81}, "sites": [["Li", "1a", 0, 0, 0], ["Li", "1a", 0.0826, 0.8461, 0.3588], ["Li", "1a", 0.3006, 0.4491, 0.7686], ["Li", "1a", 0.6055, 0.8412, 0.8812], ["Li", "1a", 0.766, 0.4642, 0.2809], ["Li", "1a", 0.8575, 0.3017, 0.6416], ["V", "1a", 0.315, 0.3626, 0.1315], ["V", "1a", 0.5492, 0.9249, 0.5254], ["O", "1a", 0.2848, 0.1593, 0.3116], ["F", "1a", 0.2737, 0.1651, 0.987], ["F", "1a", 0.2869, 0.1347, 0.6566], ["F", "1a", 0.3389, 0.6389, 0.9321], ["F", "1a", 0.3397, 0.6455, 0.2242], ["F", "1a", 0.3708, 0.668, 0.5599], ["F", "1a", 0.7261, 0.1471, 0.8196], ["F", "1a", 0.7554, 0.1632, 0.1605], ["F", "1a", 0.776, 0.14, 0.4771], ["F", "1a", 0.8336, 0.6581, 0.4179], ["F", "1a", 0.8381, 0.6463, 0.7231], ["F", "1a", 0.8869, 0.6337, 0.0802]], "relaxed_in": "r²SCAN+U (U = 1 eV on V)", "starting_structure": "a calculated one from the Materials Project"}, "values": {"band_gap_eV": 2.84, "gap_type": "direct", "valence_top_at": "zone-boundary point k = (0.5, 0, −0.5)", "conduction_bottom_at": "zone-boundary point k = (0.5, 0, −0.5)", "least_direct_gap_eV": 2.84, "sizes_of_the_largest_moments_within_atomic_spheres_μB": {"V": 1.48, "O": 0.12}}, "ground_state": {"method": "r²SCAN+U", "program": "dft", "energy_above_hull_meV_per_atom": 11, "band_gap_eV": 1.6, "magnetic_order": "ferromagnetic", "kind_of_order_is_decided_in_this_method": false}, "notes_on_the_results": {"notes": ["Both edges belong to the majority spin.", "The valence bands are as high at the zone-boundary point k = (0, 0.5, 0.5), to within 0.01 eV.", "The remaining notes are on the crystal's structure and ground state.", "The magnetic order is undecided, since the lowest states are too close to rank with confidence."]}, "run_times": {"this_property": ["HSE06 single point with band energies (20 atoms, 48 k-points, bands at 4 k-points, spin-polarised): 58 s on 16 vCPUs (AMD EPYC)."]}}